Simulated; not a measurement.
{"formula": "Sc2V4Fe3C3", "space_group": "C2/c", "property": "plasma frequency and Fermi velocity", "method": {"name": "r²SCAN", "program": "The DFT code and BoltzTraP2 26.3.1", "known_error": "In our tests on 28 metals, its plasma frequencies missed the measured ones by 13% in the median and were mostly too high, most of all in the magnets Fe and FeSn, at 1.7 and 2.6 times the measured."}, "notes": ["BoltzTraP2 interpolated the bands from 1469 irreducible k-points. The sums over the Fermi surface are at 300 K, without spin–orbit coupling. The plasma frequency is Drude's, unscreened. All electrons are taken to have one mean free path λ, which isn't calculated. Correlations that make electrons heavier are left out.", "These are the figures of the magnetic order that is given, and can change much with that order.", "The remaining notes are on the crystal's structure and ground state.", "r²SCAN puts the magnetic metals Cr, Fe and Co too low in energy beside many of their compounds, so one that has been made can seem unstable, most of all where that element is among its competing phases.", "r²SCAN can give a metal moments that are too large, or that the real one lacks, and can choose the wrong order."], "caution": "The crystal's structure or ground state is in some doubt; see the notes after the results.", "values": {"plasma_frequency_eV": 1.77, "rms_fermi_velocity_1e5_m_per_s": 1.64, "resistivity_times_mean_free_path_1e-16_ohm_m2": 28.7, "lowest_plasma_frequency_eV": 1.12, "highest_plasma_frequency_eV": 2.07, "resistivity_times_mean_free_path_along_best_axis_1e-16_ohm_m2": 22.2, "resistivity_times_mean_free_path_along_worst_axis_1e-16_ohm_m2": 55.6}, "structure": {"cell": {"a": 8.9, "b": 5.143, "c": 13.18, "beta": 103.28}, "sites": [["Sc", "8f", 0.0407, 0.0821, 0.8795], ["V", "8f", 0.11, 0.4068, 0.0816], ["V", "8f", 0.2278, 0.4204, 0.4186], ["Fe", "4e", 0, 0.4213, 0.25], ["Fe", "8f", 0.2476, 0.1607, 0.2499], ["C", "4c", 0.25, 0.25, 0], ["C", "8f", 0.0863, 0.2592, 0.4999]], "relaxed_in": "r²SCAN", "starting_structure": "a calculated one from the Open Quantum Materials Database"}, "ground_state": {"method": "r²SCAN", "program": "dft", "energy_above_hull_meV_per_atom": 16, "magnetic_order": "antiferromagnetic", "kind_of_order_is_decided_in_this_method": false}, "notes_on_the_results": {"notes": ["The plasma frequency is 2.07 eV along a, 1.96 along b and 1.12 normal to the ab plane, with a root mean square of 1.77. On their own k-mesh, these sums have 0.55 states per eV and atom at the Fermi level.", "The resistivity times λ is 22.2 × 10⁻¹⁶ Ω m² along a, 24.1 along b and 55.6 normal to the ab plane, with a harmonic mean of 28.7.", "The remaining notes are on the crystal's structure and ground state.", "The magnetic order is undecided, since the lowest states are too close to rank with confidence."]}, "run_times": {"this_property": ["r²SCAN single point with band energies, 11 runs (24 atoms, 300 k-points, spin-polarised): from 1.9 min (bands at 70 k-points) to 9.9 min (bands at 320 k-points) on 16 vCPUs, summing to 43 min.", "BoltzTraP2, band interpolation and Boltzmann transport, 4 runs (24 atoms, 22 bands): from 6 s (70 irreducible k-points) to 25 s (1,469 irreducible k-points) on 4 vCPUs (AMD EPYC), summing to 50 s.", "Together these used 12 vCPU-hours."]}}